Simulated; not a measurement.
{"material": "amorphous Hf₅₂Ta₄₈ oxide", "family": "amorphous high-κ oxides", "design": {"base": "Ta", "second": "Hf", "second_percent": 52, "third": null, "third_percent": 0, "fourth": null, "fourth_percent": 0, "nitrogen": 0}, "nominal_atomic_percent": {"Hf": 16.05, "O": 69.14, "Ta": 14.81}, "method": "One cell of this glass, which learned potentials quenched from the melt and DFT then relaxed. One cell's values scatter about the glass's. Springs kept the hot anions from pairing. So fast a quench leaves more disorder than a real glass has, and the composition may really crystallise or unmix. VASP then calculated the cells in r²SCAN+rVV10 at one k-point, without spin. A cell counts as relaxed if no force is over 0.15 eV/Å. A learned potential proposes how the ions follow a strain or a field, and directions in which it slides are pinned. That can leave one cell's modulus a fifth too high. The moduli are Voigt's averages, an upper bound. Neighbours are counted within 1.32 times the cation's usual distance to its three nearest anions, and their means are over the cations. The mean bond length averages each kind of bond's median. The formation energy is from the elements' crystals and molecules, whose runs had their own cutoff and k-meshes, with no correction. The electrons' responses are plain r²SCAN's. The spectrum is of independent electrons on a finer mesh, with the empty bands raised by HSE06's shift. Tauc's line is fitted where α is 30,000 to 200,000 per cm, and no gap is given where it ends well below the cells' lowest transitions. The index is at 633 nm, from ε∞ in a finite field, with that spectrum's dispersion.", "check_against_measurements": {"summary": "Against measurements on dense films and bulk glasses of oxides and oxynitrides, this method's mean error, and its root-mean-square error in a change, were: density 1% low and 5% (45 cases); Young's modulus 18% low and 21% (29 cases); index 1% high and 3% (34 cases); dielectric constant κ 3% low and 37% (76 cases); Tauc gap 13% low and 23% (31 cases, and 1 with no value). Over amorphous materials of all sorts, they were 1% high and 2% for 50 bond lengths, and 1% high and 13% for 53 coordination numbers. No formation energy or thermal conductivity was compared.", "properties": {"density": {"bar": "met", "least_change_taken_as_resolved": "12%"}, "Young's modulus": {"bar": "missed, with an error in a change of 21% (23% among films), against a bar of 11% and 64% for predicting no change", "least_change_taken_as_resolved": "26%"}, "refractive index": {"bar": "missed, with an error in a change of 4.1% among films, against a bar of 3.5% and 19% for predicting no change", "least_change_taken_as_resolved": "7%"}, "dielectric constant κ": {"bar": "missed, with an error in a change of 37% (45% among films), against a bar of 15% and 90% for predicting no change", "least_change_taken_as_resolved": "57%"}, "Tauc gap": {"bar": "missed, with an error in a change of 23%, against a bar of 9% and 39% for predicting no change", "least_change_taken_as_resolved": "26%"}, "mean bond length": {"bar": "missed, with an error in a change of 2.7% among films, against a bar of 2% and 22% for predicting no change", "least_change_taken_as_resolved": "4%"}, "mean coordination number": {"bar": "missed, with an error in a change of 13% (15% among films), against a bar of 10% and 69% for predicting no change", "least_change_taken_as_resolved": "17%"}}}, "atoms_in_the_cell": {"Hf": 16, "O": 72, "Ta": 16}, "density_g_per_cm3": 9.029, "youngs_modulus_gpa": 153.758, "mean_coordination": 6.406, "mean_bond_length_angstrom": 2.061, "formation_energy_ev_per_atom": -3.362, "static_dielectric_constant": 22.78, "refractive_index": 2.173, "tauc_gap_ev": 4.596, "bulk_modulus_gpa": 139.59, "shear_modulus_gpa": 58.4, "electronic_dielectric_constant": 4.548, "hse06_gap_between_levels_at_gamma_ev": 4.599, "failures": [], "structure_from_the_learned_potential": {"cubic_cell_side_angstrom": 10.945, "positions_angstrom": {"Hf": [[8.689, 3.386, 5.854], [6.223, 9.163, 9.046], [6.111, 2.914, 3.622], [10.579, 8.815, 3.555], [10.384, 0.403, 5.969], [6.342, 5.607, 10.519], [7.895, 1.001, 8.085], [9.356, 3.631, 1.246], [9.745, 9.551, 9.204], [2.707, 10.016, 5.576], [2.268, 10.157, 9.058], [8.705, 0.751, 3.076], [3.647, 4.708, 4.397], [7.097, 6.207, 7.556], [7.017, 6.382, 3.577], [10.044, 5.426, 8.917]], "O": [[3.258, 10.855, 7.322], [2.798, 4.499, 6.329], [4.564, 0.155, 5.137], [7.474, 8.273, 7.499], [10.347, 8.057, 5.721], [1.504, 0.961, 2.724], [0.462, 3.571, 8.216], [7.736, 3.997, 4.165], [2.049, 6.834, 1.151], [6.816, 2.138, 6.542], [0.603, 9.783, 7.799], [5.948, 8.083, 3.451], [6.755, 1.006, 3.811], [0.357, 9.918, 10.496], [5.967, 0.054, 7.73], [0.604, 5.905, 7.419], [8.595, 7.932, 3.609], [2.568, 2.423, 1.034], [4.694, 2.869, 4.984], [7.814, 10.345, 9.326], [1.961, 7.916, 9.117], [9.298, 1.632, 4.79], [5.257, 2.864, 1.829], [1.664, 1.176, 9.158], [9.423, 1.998, 7.169], [8.719, 8.582, 10.672], [7.408, 4.178, 0.591], [7.398, 2.242, 9.528], [9.276, 10.13, 4.568], [5.133, 3.576, 10.447], [9.043, 10.224, 7.071], [6.82, 9.682, 5.311], [7.082, 6.781, 1.403], [9.983, 7.946, 1.654], [0.767, 7.014, 3.276], [10.13, 10.478, 2.158], [3.973, 8.423, 1.444], [6.064, 4.727, 8.591], [1.812, 3.438, 4.296], [3.468, 5.836, 8.587], [10.086, 7.658, 8.474], [1.398, 9.274, 2.403], [5.494, 0.761, 10.878], [9.955, 3.721, 10.243], [0.211, 1.623, 0.478], [8.178, 5.943, 9.486], [0.298, 6.19, 10.5], [10.275, 2.488, 2.701], [2.282, 4.453, 10.405], [4.261, 5.887, 0.17], [7.432, 10.035, 2.417], [1.044, 1.728, 6.244], [5.306, 5.493, 6.326], [6.249, 9.103, 0.213], [2.291, 8.222, 6.29], [9.328, 5.46, 2.059], [9.829, 0.774, 9.21], [10.503, 4.131, 5.473], [5.976, 7.179, 9.157], [4.27, 9.599, 9.531], [3.272, 6.601, 4.013], [8.655, 4.887, 7.259], [5.499, 5.049, 3.53], [4.21, 2.61, 7.687], [4.813, 10.838, 2.277], [3.06, 4.41, 2.465], [0.512, 4.361, 1.566], [7.557, 6.797, 5.536], [7.989, 1.942, 1.509], [2.662, 10.575, 0.27], [0.85, 10.237, 4.895], [3.666, 9.198, 3.965]], "Ta": [[7.97, 8.463, 1.385], [1.289, 2.842, 2.556], [0.9, 10.829, 1.211], [0.121, 2.095, 9.549], [0.059, 6.308, 1.57], [2.474, 6.346, 10.206], [5.684, 9.975, 3.74], [4.563, 10.071, 0.569], [5.057, 1.299, 6.619], [2.756, 7.871, 2.758], [8.315, 8.678, 5.74], [1.064, 3.572, 6.351], [0.678, 7.763, 7.209], [6.487, 2.324, 0.207], [4.396, 4.564, 7.645], [3.665, 3.874, 0.745]]}}, "structure_relaxed_by_dft": {"cubic_cell_side_angstrom": 10.828, "positions_angstrom": {"Hf": [[8.603, 3.266, 5.901], [6.074, 9.012, 8.917], [6.066, 2.869, 3.555], [10.477, 8.756, 3.51], [10.4, 0.282, 6.057], [6.324, 5.548, 10.427], [7.8, 0.897, 8.05], [9.273, 3.535, 1.269], [9.532, 9.335, 9.187], [2.746, 9.977, 5.438], [2.183, 10.114, 8.93], [8.72, 0.801, 3.16], [3.726, 4.729, 4.399], [7.011, 6.1, 7.425], [7.376, 5.957, 3.438], [9.946, 5.381, 8.787]], "O": [[3.238, 0.012, 7.203], [2.821, 4.505, 6.275], [4.515, 0.24, 5.018], [7.384, 8.131, 7.414], [10.254, 8.002, 5.639], [1.539, 0.968, 2.688], [0.444, 3.645, 8.133], [7.747, 3.92, 4.142], [1.982, 6.713, 1.189], [6.808, 2.119, 6.557], [0.549, 9.763, 7.624], [6.041, 8.188, 2.975], [6.756, 1.013, 3.888], [0.344, 9.727, 10.378], [5.902, 10.809, 7.609], [0.653, 5.817, 7.171], [8.483, 7.857, 3.562], [2.454, 2.451, 0.967], [4.719, 2.857, 4.982], [7.619, 10.164, 9.302], [1.879, 7.86, 8.934], [9.261, 1.577, 4.963], [5.148, 2.776, 1.803], [1.483, 1.21, 9.011], [9.475, 2.02, 7.391], [8.513, 8.372, 10.599], [7.361, 4.109, 0.659], [7.402, 2.231, 9.465], [9.174, 10.03, 4.559], [5.124, 3.575, 10.341], [8.864, 10.091, 7.021], [6.654, 9.447, 5.23], [7.014, 6.578, 1.359], [9.82, 7.849, 1.641], [0.761, 6.958, 3.288], [10.036, 10.395, 2.167], [3.815, 8.367, 1.301], [6.054, 4.608, 8.465], [1.869, 3.445, 4.303], [3.452, 5.819, 8.519], [9.997, 7.52, 8.332], [1.377, 9.196, 2.332], [5.405, 0.766, 10.639], [9.791, 3.707, 10.128], [0.02, 1.61, 0.415], [8.095, 5.867, 9.402], [0.281, 6.16, 10.406], [10.175, 2.411, 2.763], [2.227, 4.428, 10.265], [4.182, 5.827, 0.223], [7.418, 10.101, 2.346], [1.045, 1.754, 6.215], [5.264, 5.431, 6.231], [6.103, 8.989, 0.225], [2.341, 8.197, 6.196], [9.15, 5.358, 2.271], [9.594, 0.588, 9.228], [10.362, 4.08, 5.354], [5.861, 7.037, 9.037], [4.139, 9.487, 9.376], [3.271, 6.561, 3.991], [8.616, 4.833, 7.196], [5.585, 4.982, 3.454], [4.136, 2.572, 7.67], [4.716, 0.002, 2.201], [3.062, 4.345, 2.475], [0.438, 4.32, 1.59], [7.544, 6.623, 5.416], [7.882, 1.918, 1.58], [2.584, 10.604, 0.189], [0.87, 10.149, 4.79], [3.712, 9.109, 3.875]], "Ta": [[7.693, 8.377, 1.455], [1.331, 2.839, 2.566], [0.819, 10.803, 1.128], [10.716, 2.098, 9.27], [0.036, 6.273, 1.592], [2.415, 6.297, 10.105], [5.721, 9.941, 3.589], [4.441, 10.028, 0.524], [4.973, 1.276, 6.564], [2.726, 7.827, 2.721], [8.212, 8.541, 5.652], [1.06, 3.621, 6.253], [0.745, 7.673, 7.102], [6.438, 2.277, 0.217], [4.357, 4.504, 7.6], [3.64, 3.87, 0.734]]}}, "run_times": ["melt and quench on the learned potential PET-MAD-S 1.6, 6 runs (97 to 104 atoms): 7,103 to 10,073 s each on 4 vCPUs (AMD EPYC).", "r²SCAN+rVV10 relaxation in VASP, 6 runs (97 to 104 atoms): 441 to 1,561 s each on 16 vCPUs (AMD EPYC, Intel Xeon).", "r²SCAN response to a field in VASP, 4 runs (97 to 104 atoms): 885 to 1,838 s each on 16 vCPUs (AMD EPYC, Intel Xeon).", "r²SCAN+rVV10 force constants in VASP, 4 runs (97 to 104 atoms): 678 to 905 s each on 16 vCPUs (AMD EPYC).", "r²SCAN+rVV10 elastic constants in VASP, 6 runs (97 to 104 atoms): 747 to 1,213 s each on 16 vCPUs (AMD EPYC, Intel Xeon).", "HSE06 levels in VASP, 4 runs (97 to 104 atoms): 190 to 305 s each on 16 vCPUs (Intel Xeon).", "r²SCAN optical spectrum in VASP, 4 runs (97 to 104 atoms): 444 to 623 s each on 16 vCPUs (Intel Xeon)."]}